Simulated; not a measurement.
{"formula": "Na2Ni2MnO6", "space_group": "C2/m", "property": "magnetic ground state among collinear orders", "method": {"name": "r²SCAN+U (U = 2.4 eV on Ni and 1.7 eV on Mn)", "program": "dft", "known_error": "On oxides and halides with a U in our tests, it told rightly whether a magnet has a net moment or is an antiferromagnet in 158 of 184, missed measured ordered moments by 0.3 μB on average, and gave an order to 10 of 11 that really have none. Its competing phases and elements may have used any of our builds. Put on one zero, their energies agreed within 0.13 meV per atom in nine of ten, but about one magnetic run in fifty ended in another state."}, "notes": ["The moments are spins alone, and a site's is that within a sphere whose radius is about 0.4 of its atom's shortest bond.", "A label such as O1 counts that element's sites, in the structure's order.", "In our tests on oxides, the gap in r²SCAN with a U missed measured ones by 0.5 eV on average, and was about as often too wide as too narrow."], "caution": "Some of these results are doubtful; see the notes after them.", "values": {"magnetic_order": "antiferromagnetic", "kind_of_order_is_decided_in_this_method": true, "net_moment_μB_per_formula_unit": 0.0, "site_moments_μB": {"Ni": [1.0, -1.0], "Mn": [2.61, -2.61], "O1": [0.08, -0.08], "O2": [0.14, -0.14]}, "list_of_orders": [{"order": "the ground state's order (spins opposed in none of the Ni–Ni pairs at 2.80 Å, all of the Mn–Ni pairs at 2.81 Å, none at 2.93 Å, all at 5.62 Å and all of the Ni–Ni pairs at 5.73 Å)", "energy_meV_per_magnetic_atom": -28}, {"order": "spins opposed in none of the Ni–Ni pairs at 2.80 Å, all of the Mn–Ni pairs at 2.81 Å, none at 2.93 Å, 1/3 at 5.62 Å and none of the Ni–Ni pairs at 5.73 Å", "energy_meV_per_magnetic_atom": -28}, {"order": "spins opposed in all of the Ni–Ni pairs at 2.80 Å, all of the Mn–Ni pairs at 2.81 Å, half at 2.93 Å, 1/3 at 5.62 Å and none of the Ni–Ni pairs at 5.73 Å", "energy_meV_per_magnetic_atom": -26}, {"order": "Mn opposed to Ni (spins opposed in none of the Ni–Ni pairs at 2.80 Å, all of the Mn–Ni pairs at 2.81 Å, all at 2.93 Å, all at 5.62 Å and none of the Ni–Ni pairs at 5.73 Å)", "energy_meV_per_magnetic_atom": -22}, {"order": "parallel spins", "energy_meV_per_magnetic_atom": 0}]}, "structure": {"cell": {"a": 5.142, "b": 8.433, "c": 5.726, "beta": 109.51}, "sites": [["Na", "4g", 0, 0.1733, 0], ["Ni", "4h", 0, 0.3336, 0.5], ["Mn", "2c", 0, 0, 0.5], ["O", "4i", 0.2609, 0, 0.3216], ["O", "8j", 0.2112, 0.1679, 0.6919]], "relaxed_in": "r²SCAN+U (U = 2.4 eV on Ni and 1.7 eV on Mn)", "starting_structure": "a calculated one from the Open Quantum Materials Database"}, "ground_state": {"method": "r²SCAN+U", "program": "dft", "energy_above_hull_meV_per_atom": 1}, "notes_on_the_results": {"notes": ["By their coarse meshes of k-points, the list's energies can be several meV off.", "Spins are opposed in all of the Mn–Ni pairs at 2.81 Å and in none at 2.93 Å.", "This is the lowest state found from 14 collinear starts. The list's distances and energies, per Ni or Mn atom, are from rougher runs with fewer k-points, on the structure relaxed from parallel spins. With the two compared states relaxed and with the full k-points, this state lies 29 meV per Ni or Mn atom below parallel spins. The list leaves out further states, from −26 up.", "The electrons with a U may settle in several states, and this is the lowest that a search found in this cell."]}}